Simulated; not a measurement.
{"formula": "CsGd2Ag3Se5", "space_group": "Cmcm", "property": "dielectric response", "method": {"name": "r²SCAN+rVV10 finite displacements for the vibrations and the Born charges, by forces and Berry phases, and PBEsol perturbation theory for the electronic permittivity, at 0 K, in its magnetic order and averaged over that order's domains", "program": "dft", "known_error": "In our tests on magnetic insulators, nearly all with a U, PBEsol's electronic permittivity on its own structures was typically 17% above the measured one (17 crystals, whose mean errors ran from 5 to 40%), and in CrN, where it stood in as it does here, both permittivities were about 35% above those of one measured film."}, "notes": ["The indices and the reflectance, at normal incidence, hold well below the gap and above the vibrations, and the polarisability is by Clausius and Mossotti's relation. A single permittivity is a mean over directions, and the single index and the reflectance follow from the mean electronic permittivity. The principal indices are listed lowest first, and the birefringence is their spread.", "Tensors have x along a and y in the plane of a and b, and a Born tensor is that of the atom at its site's listed position, with a row for each direction of the field. An element's sites are numbered in the structure's order.", "The listed frequencies are harmonic, at Γ and transverse, with each degenerate set given once. Stability away from Γ wasn't calculated.", "The remaining notes are on the crystal's structure and ground state.", "The gap in r²SCAN+rVV10 is typically 20 to 30% too narrow, by our tests.", "r²SCAN+rVV10 can choose the wrong magnetic order, or give one to a crystal that really has none."], "values": {"static_permittivity": 14.7, "electronic_permittivity": 8.75, "ionic_permittivity": 5.91, "refractive_index": 2.96, "principal_refractive_indices": [2.85, 2.972, 3.049], "birefringence": 0.199, "reflectance_below_the_gap": 0.245, "electronic_polarisability_Å3_per_formula_unit": 49.8, "static_permittivity_tensor": [[15.9, 0, 0], [0, 12.3, 0], [0, 0, 15.8]], "electronic_permittivity_tensor": [[8.83, 0, 0], [0, 8.12, 0], [0, 0, 9.3]], "born_charges_e": [{"site": "Cs", "mean": 1.41, "tensor": [[1.07, 0, 0], [0, 1.65, 0], [0, 0, 1.52]]}, {"site": "Ag1", "mean": 0.83, "tensor": [[0.81, 0, 0], [0, 0.62, 0], [0, 0, 1.07]]}, {"site": "Ag2", "mean": 1.09, "tensor": [[1.06, 0, 0], [0, 1.21, 0.2], [0, 0.16, 1.0]]}, {"site": "Gd", "mean": 3.83, "tensor": [[4.43, 0, 0], [0, 2.96, -0.83], [0, -0.04, 4.1]]}, {"site": "Se1", "mean": -2.47, "tensor": [[-1.75, 0, 0], [0, -1.56, 0], [0, 0, -4.1]]}, {"site": "Se2", "mean": -2.49, "tensor": [[-3.13, 0, 0], [0, -2.14, -0.33], [0, -0.49, -2.22]]}, {"site": "Se3", "mean": -2.31, "tensor": [[-2.43, 0, 0], [0, -2.39, 0], [0, 0.27, -2.13]]}], "infrared_active_frequencies_cm-1": [30, 44, 49, 56, 59, 65, 66, 67, 77, 79, 82, 95, 99, 121, 133, 136, 142, 155, 155, 158, 161, 169, 169, 173, 183, 185], "permittivity_that_each_adds": [0.0, 0.0, 0.0, 0.0, 0.05, 0.01, 0.01, 0.13, 0.05, 0.13, 0.02, 0.29, 0.0, 1.66, 0.03, 1.38, 0.27, 0.24, 0.46, 0.61, 0.33, 0.11, 0.06, 0.03, 0.01, 0.02], "other_optical_frequencies_cm-1": [29, 34, 37, 48, 49, 51, 58, 60, 61, 62, 64, 65, 65, 72, 76, 79, 82, 96, 106, 108, 121, 121, 122, 145, 145, 147, 150, 154, 155, 158, 159, 163, 164, 174, 184, 186, 190], "highest_polar_longitudinal_frequency_cm-1": 189}, "structure": {"cell": {"a": 4.292, "b": 15.385, "c": 17.515}, "sites": [["Cs", "4c", 0, 0.0611, 0.25], ["Ag", "4c", 0, 0.3437, 0.25], ["Ag", "8f", 0, 0.4174, 0.5396], ["Gd", "8f", 0, 0.1929, 0.5952], ["Se", "4c", 0, 0.7468, 0.25], ["Se", "8f", 0, 0.1797, 0.07], ["Se", "8f", 0, 0.4326, 0.1171]], "relaxed_in": "r²SCAN+rVV10", "starting_structure": "a measured one from the Crystallography Open Database"}, "ground_state": {"method": "r²SCAN+rVV10", "program": "dft", "energy_above_hull_meV_per_atom": 0, "magnetic_order": "antiferromagnetic"}, "notes_on_the_results": {"notes": ["Perturbation theory here doesn't take r²SCAN with spin, so the electronic permittivity is PBEsol's, on the same structure. HSE06 gave no electronic permittivity. One of its runs stopped before its end. So PBEsol stood in for HSE06. In our tests PBEsol+U's value was 8 to 34% above HSE06's in seven magnets, and 81% in one with a narrow gap, so it doesn't compare well with another crystal's in HSE06.", "Of the 5.91 that the ions add to the mean permittivity, 1.66 comes from the vibration at 121 cm⁻¹ (kinetic energy 63% Se and 36% Gd), 1.38 from that at 136 cm⁻¹ (59% Se and 33% Gd) and 0.61 from that at 158 cm⁻¹ (82% Se and 15% Ag). The lowest vibration that adds 0.1 or more is at 67 cm⁻¹ (80% Cs and 10% Gd), and adds 0.13. The polar vibrations' mean frequency, weighted by what each adds and taken over inverse squares, is 126 cm⁻¹. That leaves out those under 67 cm⁻¹, which together add only 0.08.", "The lowest optical vibration's kinetic energy is 34% Gd, 34% Se and 32% Ag, and the highest one's 79% Se and 20% Gd.", "The structure's symmetry forbids piezoelectricity.", "For comparison, the crystal was relaxed again and calculated wholly in PBEsol, without dispersion forces. Its volume there is 2.9% smaller. Its gap on the k-mesh is then 1.05 eV. That gives a mean electronic permittivity of 8.88 and a static one of 14.9, with the lowest vibration at 29 cm⁻¹. That relaxation, and any run in PBEsol with phonons or Berry phases, count in this record's times, but not in its values."]}, "run_times": {"this_property": ["r²SCAN+rVV10 finite-difference Γ-point phonons with their ground state (44 atoms, 20 k-points, spin-polarised): 70 min on 16 vCPUs (Intel Xeon).", "r²SCAN+rVV10 single point with Berry-phase polarisation, 37 runs (44 atoms, 32 k-points, spin-polarised): 2.0 to 8.0 min each on 16 vCPUs, summing to 2.7 h.", "HSE06 single point (44 atoms, 6 k-points, spin-polarised): 9.3 min on 16 vCPUs (Intel Xeon).", "HSE06 DFPT permittivity and Born charges with their ground state, unfinished (44 atoms, 6 k-points, spin-polarised): 10 h on 32 vCPUs (Intel Xeon).", "PBEsol single point, 3 runs (44 atoms, spin-polarised): from 35 s (12 k-points) to 78 s (40 k-points) on 16 vCPUs, summing to 2.8 min.", "PBEsol single point with band energies, 4 runs (44 atoms, 40 k-points, spin-polarised): from 96 s (bands at 5 k-points) to 2.2 min (bands at 42 k-points) on 16 vCPUs, summing to 7.2 min.", "PBEsol DFPT permittivity and Born charges with their ground state (44 atoms, 20 k-points, further k-points of its own for the field's response, spin-polarised): 28 min on 16 vCPUs (Intel Xeon).", "PBEsol relaxation (44 atoms, 12 k-points, spin-polarised, 6 steps): 59 s on 16 vCPUs (AMD EPYC).", "PBEsol DFPT Γ-point phonons, permittivity and Born charges with their ground state (44 atoms, 20 k-points, further k-points of its own for the field's response, spin-polarised): 44 min on 16 vCPUs (Intel Xeon).", "Together these used 407 vCPU-hours."]}}